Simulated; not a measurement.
{"formula": "Y3SeBr7", "space_group": "P3m1", "property": "effective masses", "method": {"name": "r²SCAN+rVV10 without spin–orbit coupling or phonons, as the bare bands' conductivity masses, averaged over each edge's carriers at 300 K", "program": "The DFT code and BoltzTraP2 26.3.1", "known_error": "We have no test on bands as narrow as its holes', whose masses depend strongly on the functional, and whose real carriers often hop as small polarons, while in our tests the electrons' masses of 12 semiconductors were 8% off HSE06's."}, "notes": ["A carrier's mass is the harmonic mean over directions.", "The distance to the next band is the least at one k-point, among the states within 0.1 eV of the edge.", "The remaining notes are on the crystal's structure and ground state.", "The gap of a halide in r²SCAN+rVV10 is typically 25 to 35% too narrow, by our tests."], "values": {"electron_mass_mₑ": 1.4, "electron_masses_by_direction_mₑ": {"in the ab plane": 0.97, "along c": 6.9}, "electron_density_of_states_mass_mₑ": 2.6, "effective_density_of_conduction_states_at_300_K_per_cm3": 1.1e+20, "conduction_bottom_at": "Γ", "distance_to_the_next_conduction_band_eV": 0.0, "hole_mass_mₑ": 3.5, "hole_masses_by_direction_mₑ": {"in the ab plane": 12, "along c": 1.4}, "hole_density_of_states_mass_mₑ": 5.6, "effective_density_of_valence_states_at_300_K_per_cm3": 3.3e+20, "valence_top_at": "Γ", "distance_to_the_next_valence_band_eV": 0.18}, "structure": {"cell": {"a": 8.156, "c": 6.297}, "sites": [["Y", "3d", 0.161, 0.839, 0], ["Se", "1a", 0, 0, 0.2442], ["Br", "1b", "1/3", "2/3", 0.7384], ["Br", "3d", 0.4955, 0.5045, 0.2382], ["Br", "3d", 0.8358, 0.1642, 0.744]], "relaxed_in": "r²SCAN+rVV10", "starting_structure": "a calculated one from the Alexandria database"}, "ground_state": {"method": "r²SCAN+rVV10", "program": "dft", "energy_above_hull_meV_per_atom": 26, "magnetic_order": "none"}, "notes_on_the_results": {"notes": ["Two bands meet at the conduction bottom, to within 5 meV."]}, "run_times": {"this_property": ["r²SCAN+rVV10 single point with band energies, 2 runs (11 atoms, 36 k-points): 11 s (bands at 1 k-point) and 20 s (bands at 26 k-points) on 4 vCPUs (Intel Xeon).", "r²SCAN+rVV10 single point with band energies, 4 runs (11 atoms, 36 k-points): from 8 s (bands at 154 k-points) to 39 s (bands at 320 k-points) on 16 vCPUs, summing to 1.7 min.", "BoltzTraP2, band interpolation and Boltzmann transport (11 atoms, 6 bands, 305 irreducible k-points): 3 s on 4 vCPUs (AMD EPYC).", "Together these used 30 vCPU-minutes."]}}